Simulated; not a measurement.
{"formula": "SrCuSbTe3", "space_group": "P2_1/m", "property": "electric field gradients and quadrupole couplings", "method": {"name": "r²SCAN+rVV10", "program": "dft", "known_error": "In our tests on 74 crystals, 83 quadrupole couplings of various elements lay typically 10% from the measured ones, and within 25% four times in five, though small ones can be far off."}, "notes": ["The gradients are for atoms at rest. Vzz is the tensor's principal value of largest size. A coupling is the size of eQVzz/h, for the isotope's tabulated quadrupole moment Q (Stone, IAEA, INDC(NDS)-0833, 2021). A site's number counts its element's sites in the structure's order.", "Spin–orbit coupling is left out, which can move the gradients at and beside Sb and Te. In our tests it moved some heavy elements' by next to nothing, and Bi's in Bi₂Se₃ by over half.", "The remaining notes are on the crystal's structure and ground state.", "r²SCAN+rVV10 puts Cu's and Ag's filled d levels too high, so such a compound's gap is typically 0.6 to 1.1 eV too narrow, and can close.", "With spin–orbit coupling a gap in r²SCAN+rVV10 is usually too narrow, so it needn't be nearer the real one than the gap without."], "structure": {"cell": {"a": 9.194, "b": 4.318, "c": 9.451, "beta": 102.59}, "sites": [["Sr", "2e", 0.1722, 0.25, 0.2491], ["Cu", "2e", 0.0653, 0.25, 0.5685], ["Sb", "2e", 0.663, 0.25, 0.1492], ["Te", "2e", 0.1105, 0.25, 0.8706], ["Te", "2e", 0.5654, 0.25, 0.8215], ["Te", "2e", 0.7765, 0.25, 0.4783]], "relaxed_in": "r²SCAN+rVV10", "starting_structure": "a calculated one from the Alexandria database"}, "values": {"sites": {"Sr": {"Vzz_1e21_V_per_m2": 1.91, "asymmetry": 0.76, "isotope": "87Sr", "quadrupole_coupling_size_MHz": 14.1, "highest_NQR_line_MHz": 2.23}, "Cu": {"Vzz_1e21_V_per_m2": 2.51, "asymmetry": 0.21, "Vzz_axis": "along c (towards a neighbouring Te)", "isotope": "63Cu", "quadrupole_coupling_size_MHz": 13.4, "highest_NQR_line_MHz": 6.73}, "Sb": {"Vzz_1e21_V_per_m2": -6.23, "asymmetry": 0.43, "isotope": "121Sb", "quadrupole_coupling_size_MHz": 81.8, "highest_NQR_line_MHz": 23.7}, "Te1": {"Vzz_1e21_V_per_m2": -16.5, "asymmetry": 0.03}, "Te2": {"Vzz_1e21_V_per_m2": 3.61, "asymmetry": 0.1}, "Te3": {"Vzz_1e21_V_per_m2": 10.2, "asymmetry": 0.54}}}, "ground_state": {"method": "r²SCAN+rVV10", "program": "dft", "energy_above_hull_meV_per_atom": 60, "magnetic_order": "none"}, "notes_on_the_results": {"notes": ["By Löwdin's projections, Cu's d orbitals hold 9.84 electrons, and dxy + dx²−y² − (dxz + dyz)/2 − dz² is −0.01, with z along the axis of Vzz. These counts move charge from anions to cations, so they compare only between sites with like neighbours, and to about 0.03 electron. A positive imbalance makes Vzz more positive, but uneven p orbitals, which aren't counted, often outweigh it."]}, "run_times": {"this_property": ["r²SCAN+rVV10 single point with electric field gradients (12 atoms, 100 k-points): 15 s on 16 vCPUs (AMD EPYC).", "r²SCAN+rVV10 single point (12 atoms, 100 k-points): 16 s on 16 vCPUs (AMD EPYC).", "Together these used 8.3 vCPU-minutes."]}}